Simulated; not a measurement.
{"formula": "YIr4Si2", "space_group": "P4_2/mnm", "property": "plasma frequency and Fermi velocity", "method": {"name": "r²SCAN", "program": "The DFT code and BoltzTraP2 26.3.1", "known_error": "In our tests on 28 metals, its plasma frequencies missed the measured ones by 13% in the median and were mostly too high, most of all in the magnets Fe and FeSn, at 1.7 and 2.6 times the measured."}, "notes": ["BoltzTraP2 interpolated the bands from 1530 irreducible k-points. The sums over the Fermi surface are at 300 K, without spin–orbit coupling. The plasma frequency is Drude's, unscreened. All electrons are taken to have one mean free path λ, which isn't calculated. Correlations that make electrons heavier are left out."], "structure": {"cell": {"a": 7.577, "c": 3.813}, "sites": [["Y", "2a", 0, 0, 0], ["Ir", "8i", 0.1676, 0.5729, 0], ["Si", "4f", 0.2713, 0.2713, 0]], "relaxed_in": "r²SCAN", "starting_structure": "a calculated one from the Open Quantum Materials Database"}, "values": {"plasma_frequency_eV": 3.67, "rms_fermi_velocity_1e5_m_per_s": 4.06, "resistivity_times_mean_free_path_1e-16_ohm_m2": 16.3, "lowest_plasma_frequency_eV": 3.02, "highest_plasma_frequency_eV": 4.7, "resistivity_times_mean_free_path_along_best_axis_1e-16_ohm_m2": 9.64, "resistivity_times_mean_free_path_along_worst_axis_1e-16_ohm_m2": 24.8}, "ground_state": {"method": "r²SCAN", "program": "dft", "energy_above_hull_meV_per_atom": 93, "magnetic_order": "none"}, "notes_on_the_results": {"notes": ["The plasma frequency is 3.02 eV in the ab plane and 4.70 along c, with a root mean square of 3.67. On their own k-mesh, these sums have 0.49 states per eV and atom at the Fermi level.", "The resistivity times λ is 24.8 × 10⁻¹⁶ Ω m² in the ab plane and 9.64 along c, with a harmonic mean of 16.3."]}, "run_times": {"this_property": ["r²SCAN single point with band energies, 10 runs (14 atoms, 216 k-points): from 11 s (bands at 106 k-points) to 41 s (bands at 765 k-points) on 16 vCPUs, summing to 4.3 min.", "BoltzTraP2, band interpolation and Boltzmann transport, 5 runs (14 atoms, 8 bands): from 3 s (48 irreducible k-points) to 20 s (1,530 irreducible k-points) on 4 vCPUs (Intel Xeon), summing to 36 s.", "Together these used 71 vCPU-minutes."]}}